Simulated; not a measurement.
{"series": "Guests making the same hops into vacancies of amorphous Ru₇₀Ta₃₀, in which only the guest changes", "guest": "Ir", "host": "amorphous Ru₇₀Ta₃₀", "what": "One Ir atom on a site of Ru, hopping into a vacancy of that site's element beside it. A real glass needn't diffuse by vacancies, which can close up, above all when it's warm.", "method": "Plane-wave PAW DFT in our DFT code, in neutral cells at the host's own lattice, with a Gaussian smearing of 0.1 eV and no vibrational terms. r²SCAN relaxed the atoms to about 0.025 eV/Å, and ran climbing-image elastic bands to 0.06, at the one k-point (¼, ¼, ¼) and without the program's default test that a top has only one unstable direction. Its energies are single points with a search for lower electronic states, on a shifted 2×2×2 mesh, with a smooth cutoff centred on 570 eV, and are extrapolated to no smearing. PBEsol and RPBE have the same structures, scaled to the host's volume in that functional, with no relaxation or search of their own, so a very low barrier can come out negative. They start from r²SCAN's state, or for a foreign guest from V to Ni afresh, with a moment on it.", "search": "The learned potential PET-MAD-S 1.6 tried 24 random vacancies, each with up to three of its nearest like atoms. 16 stayed open at both ends of a hop with a barrier, and each took its easiest such hop. r²SCAN ran 12 of them for the host's own atom, and these are among those that it confirmed. So they aren't a fair sample of all its sites, and probably favour that atom over a guest. A guest starts from that atom's band. The potential also relaxed three bowed paths for it, and r²SCAN ran the lowest that went another way, if that was about as low. Other neighbours' hops, and the vacancy's way back round the guest, weren't tried.", "definitions": "The substitution energy is that of exchanging a host atom for the guest, with both elements as reservoirs. It and the binding count from any lower state to which the host relaxed once its atom was put back (host_settled_by_eV). A vacancy's formation energy is against its own element too. The binding is positive where the guest makes the vacancy cheaper to form. The barrier is the path's top over its start. The activation over the host's own atom is the guest's barrier, less that atom's on the same hop and less the binding. An element's reference is its crystal, relaxed in each functional: face-centred cubic Ir; hexagonal close-packed Ru. A rate is (kT/h) exp(−barrier/kT), with that prefactor assumed, for a guest that is already at the start. It ignores the hop back, and so is no rate of diffusion. Neighbours lie within 0.45 Å of the sum of the two covalent radii. Charges and volumes are Bader's, and are null where the program warned of unstable basins at or beside the guest, and for Be, whose charges proved erratic. Moments are Hirshfeld's, and in a host that is otherwise no magnet a small one on the cell alone may be an artefact. atoms_near lists those within 3.6 Å of the guest, by their x, y and z from it in Å. band is at the one k-point, and gives each image's distance of the guest from its start in Å, and its energy in eV. Of the other bands, an unfinished one was usually stopped as too high, so its top is no saddle, and one to no well ends under 0.05 eV below its top. band's_warnings are the program's own codes. estimated_change_at_a_relaxed_volume_eV comes from the pressures and the bulk modulus, and isn't included in any value.", "lab_check": "This missed its check. In 14 cases in glasses of metals alone, changes between guests in the main method's mean activation over the host's own atom were set against those in measured activation energies of diffusion (Hahn et al., 1987; Dörner and Mehrer, 1991; Sharma et al., 1994; Faupel et al., 2003). They were off by a mean of 0.28 eV, or 99% of their measured size, and 3 of the 6 over 0.3 eV had the right sign. No barrier, binding, substitution energy or vacancy's energy was checked by itself.", "known_errors": "Sites differ, and one guest's barriers in one host scatter by a median 60% of their mean. A missed path leaves a barrier too high. Twice as many bowed paths from another seed moved 48 barriers by a mean of 0.000 eV (0.0% of their mean size). Going from the one k-point to the mesh moved 1309 barriers of voids and vacancies by a mean of 0.05 eV (5% of their mean size), and a 3×3×3 mesh then moved 16 voids' barriers by a mean of 0.02 eV (1% of their mean size). VASP's r²SCAN, on the same structures, differed from 23 barriers by a mean of 0.005 eV (0.5% of their mean size). The test of a top's order left 13 voids' barriers unchanged, 12 of them in metallic glasses. Three more, in trial cells of nitrides, gave no comparison, as the repeat found a lower start. No larger cell was tried.", "the_host": {"cells": "3 periodic cells with no surface, chosen from four or five for a low energy and no strong Bragg peak, though so small a cell can be partly ordered or demixed. Learned potentials quenched them from the melt (NEP89, under 1 GPa, at about 100 K/ps; PET-MAD-S 1.6 at about 60 K/ps). The learned PET-MAD-S 1.6 annealed each briefly and kept whichever of 460 or more local disturbances, swaps of unlike atoms among them, lowered it, and r²SCAN relaxed it to about zero stress. Such a glass can still settle further, and a deposited film can be more porous, less pure or crystalline.", "atoms_in_a_cell": {"Ru": 70, "Ta": 30}, "in_r²SCAN_without_spin": {"density_g_cm3": 13.65, "one_cell's_rough_bulk_modulus_GPa": 280, "states_at_the_Fermi_level_per_eV_and_atom": 0.82, "mean_Bader_charges_e": {"Ru": -0.55, "Ta": 1.28}}}, "over_the_hops": {"on_Ru_sites": {"substitution_energy_eV": {"count": 4, "mean": {"r²SCAN": -0.44}, "r²SCAN's_range": [-0.53, -0.38], "r²SCAN's_standard_error": 0.03, "methods'_agreement_beyond_0.05_eV": {"on_each_member's_sign": {"agree": 4, "disagree": 0}, "on_each_pair's_order": {"agree": 4, "disagree": 0, "too_close_to_tell": 2}}}, "binding_to_the_vacancy_eV": {"count": 4, "mean": {"r²SCAN": 0.02, "PBEsol": 0.03, "RPBE": 0.02}, "r²SCAN's_range": [-0.05, 0.14], "r²SCAN's_standard_error": 0.04, "methods'_agreement_beyond_0.05_eV": {"on_each_member's_sign": {"agree": 1, "disagree": 0, "too_close_to_tell": 3}, "on_each_pair's_order": {"agree": 4, "disagree": 0, "too_close_to_tell": 2}}}, "barrier_eV": {"count": 4, "mean": {"r²SCAN": 0.49, "PBEsol": 0.42}, "r²SCAN's_range": [0.27, 0.79], "r²SCAN's_standard_error": 0.12, "methods'_agreement_beyond_0.05_eV": {"on_each_member's_sign": {"agree": 4, "disagree": 0}, "on_each_pair's_order": {"agree": 5, "disagree": 0, "too_close_to_tell": 1}}}, "activation_over_the_host's_own_atom_eV": {"count": 4, "mean": {"r²SCAN": -0.01, "PBEsol": -0.01, "RPBE": 0.0}, "r²SCAN's_range": [-0.12, 0.18], "r²SCAN's_standard_error": 0.07, "methods'_agreement_beyond_0.05_eV": {"on_each_member's_sign": {"agree": 2, "disagree": 0, "too_close_to_tell": 2}, "on_each_pair's_order": {"agree": 3, "disagree": 0, "too_close_to_tell": 3}}}}}, "hops": [{"hop": 1, "cell": 1, "between_sites_of": "Ru", "barrier_eV": {"r²SCAN": 0.27, "PBEsol": 0.29, "RPBE": 0.23}, "end_over_start_eV": {"r²SCAN": -1.11, "PBEsol": -1.13, "RPBE": -1.05}, "substitution_energy_eV": {"r²SCAN": -0.53, "PBEsol": -0.49, "RPBE": -0.49}, "binding_to_the_vacancy_eV": {"r²SCAN": -0.02, "PBEsol": 0.0, "RPBE": -0.01}, "activation_over_the_host's_own_atom_eV": {"r²SCAN": 0.18, "PBEsol": 0.18, "RPBE": 0.17}, "barrier_of_the_host's_own_atom_eV": {"r²SCAN": 0.1, "PBEsol": 0.12, "RPBE": 0.08}, "vacancy's_formation_energy_with_no_guest_eV": {"r²SCAN": 2.26, "PBEsol": 2.39, "RPBE": 2.13}, "log10_of_the_hop's_rate_per_s": {"100 °C": {"r²SCAN": 9.3, "PBEsol": 8.9, "RPBE": 9.7, "spread": 0.8}, "400 °C": {"r²SCAN": 11.1, "PBEsol": 11.0, "RPBE": 11.4, "spread": 0.4}}, "in_r²SCAN": {"with_no_vacancy": {"distance_from_the_site_Å": 0.0, "neighbours": {"Ru": {"count": 7, "shortest_Å": 2.52, "mean_Å": 2.7}, "Ta": {"count": 4, "shortest_Å": 2.6, "mean_Å": 2.79}}, "charge_e": -0.94, "volume_Å³": 17.5, "moment_μB": 0.0}, "at_the_start": {"neighbours": {"Ru": {"count": 6, "shortest_Å": 2.47, "mean_Å": 2.74}, "Ta": {"count": 5, "shortest_Å": 2.65, "mean_Å": 2.91}}, "charge_e": -1.02, "volume_Å³": 19.5, "moment_μB": 0.0, "atoms_near": "Ru 2.39 -0.40 0.48; Ru -1.78 1.47 1.04; Ta -0.62 -0.87 -2.42; Ru -2.58 -0.07 -0.88; Ru -0.81 2.02 -1.68; Ta 0.14 -2.77 -0.11; Ta 1.23 2.49 -0.11; Ru 1.94 0.72 -1.90; Ta -2.06 -1.38 1.57; Ru 1.81 -1.88 -1.80; Ta 1.80 1.30 2.57; Ru -0.81 0.68 3.36"}, "at_the_top": {"neighbours": {"Ru": {"count": 6, "shortest_Å": 2.52, "mean_Å": 2.85}, "Ta": {"count": 4, "shortest_Å": 2.58, "mean_Å": 2.84}}, "charge_e": -0.92, "volume_Å³": 20.2, "moment_μB": 0.0, "atoms_near": "Ru 2.35 0.58 -0.70; Ta -2.36 -0.72 0.73; Ru -1.50 2.12 0.05; Ta -0.11 -2.38 -1.20; Ta 1.48 2.02 1.48; Ru -0.90 1.32 2.43; Ru 2.31 -1.87 0.02; Ru -0.34 -2.76 1.13; Ru -2.53 0.62 -1.71; Ta -0.55 -0.04 -3.17; Ru 1.73 -1.16 -2.62; Ru -0.40 -1.13 3.33"}, "moving_most_across_the_top": "the guest", "at_the_end": {"neighbours": {"Ru": {"count": 8, "shortest_Å": 2.58, "mean_Å": 2.75}, "Ta": {"count": 4, "shortest_Å": 2.73, "mean_Å": 2.86}}, "charge_e": -0.98, "volume_Å³": 18.7, "moment_μB": 0.0}, "jump_Å": 2.32, "neighbours_left_behind": 6, "other_atoms_that_moved_over_1_Å": [], "band": [[0.0, 0.0], [0.3, 0.14], [0.7, 0.17], [1.2, 0.31], [1.7, -0.16], [2.1, -0.88], [2.3, -1.09]], "moved_with_spin": false, "rise_in_the_cell's_pressure_from_start_to_top_GPa": -0.13, "estimated_change_at_a_relaxed_volume_eV": {"barrier": 0.0}}}, {"hop": 2, "cell": 1, "between_sites_of": "Ru", "barrier_eV": {"r²SCAN": 0.79, "PBEsol": 0.67, "RPBE": 0.68}, "end_over_start_eV": {"r²SCAN": -0.12, "PBEsol": -0.26, "RPBE": -0.14}, "substitution_energy_eV": {"r²SCAN": -0.39, "PBEsol": -0.35, "RPBE": -0.36}, "binding_to_the_vacancy_eV": {"r²SCAN": 0.14, "PBEsol": 0.13, "RPBE": 0.12}, "activation_over_the_host's_own_atom_eV": {"r²SCAN": -0.07, "PBEsol": -0.05, "RPBE": -0.04}, "barrier_of_the_host's_own_atom_eV": {"r²SCAN": 0.73, "PBEsol": 0.59, "RPBE": 0.6}, "vacancy's_formation_energy_with_no_guest_eV": {"r²SCAN": 1.23, "PBEsol": 1.34, "RPBE": 1.17}, "log10_of_the_hop's_rate_per_s": {"100 °C": {"r²SCAN": 2.2, "PBEsol": 3.9, "RPBE": 3.7, "spread": 1.7}, "400 °C": {"r²SCAN": 7.2, "PBEsol": 8.2, "RPBE": 8.1, "spread": 1.0}}, "in_r²SCAN": {"with_no_vacancy": {"distance_from_the_site_Å": 0.1, "neighbours": {"Ru": {"count": 9, "shortest_Å": 2.6, "mean_Å": 2.83}, "Ta": {"count": 4, "shortest_Å": 2.62, "mean_Å": 2.9}}, "charge_e": -0.87, "volume_Å³": 17.7, "moment_μB": 0.0}, "at_the_start": {"neighbours": {"Ru": {"count": 8, "shortest_Å": 2.62, "mean_Å": 2.85}, "Ta": {"count": 4, "shortest_Å": 2.61, "mean_Å": 2.83}}, "charge_e": -0.91, "volume_Å³": 19.4, "moment_μB": 0.0, "atoms_near": "Ta -2.13 -0.87 -1.23; Ru 2.02 -1.51 0.72; Ta 1.42 1.82 1.26; Ru -1.18 1.96 1.42; Ru 1.71 -1.08 -1.90; Ru -2.29 -0.48 1.50; Ru 0.09 -2.73 -0.84; Ta -0.43 -2.22 1.75; Ru 0.07 0.03 2.97; Ru -0.83 0.59 -2.86; Ru 2.93 0.75 -0.48; Ta 1.41 1.66 -2.39"}, "at_the_top": {"neighbours": {"Ru": {"count": 6, "shortest_Å": 2.63, "mean_Å": 2.9}, "Ta": {"count": 5, "shortest_Å": 2.62, "mean_Å": 2.97}}, "charge_e": -0.88, "volume_Å³": 20.5, "moment_μB": 0.0, "atoms_near": "Ta 1.77 0.60 1.84; Ru -0.77 1.17 2.22; Ta -1.73 -1.67 -1.06; Ru -0.34 -0.13 -2.67; Ru -1.74 -1.32 1.82; Ru -2.81 0.76 0.67; Ru 1.99 -1.55 -1.62; Ta 1.83 1.06 -2.25; Ta -2.19 1.52 -1.57; Ru 0.51 -3.19 -0.41; Ru 3.34 0.28 -0.30; Ru 2.58 -2.01 0.84; Ta 0.39 -2.54 2.29; Ru -0.04 3.35 -1.09"}, "moving_most_across_the_top": "the guest", "at_the_end": {"neighbours": {"Ru": {"count": 8, "shortest_Å": 2.63, "mean_Å": 2.83}, "Ta": {"count": 4, "shortest_Å": 2.6, "mean_Å": 2.77}}, "charge_e": -0.98, "volume_Å³": 18.8, "moment_μB": 0.0}, "jump_Å": 1.97, "neighbours_left_behind": 6, "other_atoms_that_moved_over_1_Å": [], "band": [[0.0, 0.0], [0.0, 0.11], [0.1, 0.36], [0.2, 0.5], [0.4, 0.58], [0.9, 0.86], [1.4, 0.64], [1.9, 0.32], [2.1, 0.07], [2.1, -0.06], [2.0, -0.13]], "moved_with_spin": false, "rise_in_the_cell's_pressure_from_start_to_top_GPa": -0.27, "estimated_change_at_a_relaxed_volume_eV": {"barrier": -0.01}}}, {"hop": 3, "cell": 2, "between_sites_of": "Ru", "barrier_eV": {"r²SCAN": 0.6, "PBEsol": 0.48, "RPBE": 0.49}, "end_over_start_eV": {"r²SCAN": -1.09, "PBEsol": -1.17, "RPBE": -1.06}, "substitution_energy_eV": {"r²SCAN": -0.38, "PBEsol": -0.37, "RPBE": -0.36}, "binding_to_the_vacancy_eV": {"r²SCAN": 0.02, "PBEsol": 0.03, "RPBE": 0.02}, "activation_over_the_host's_own_atom_eV": {"r²SCAN": -0.12, "PBEsol": -0.11, "RPBE": -0.1}, "barrier_of_the_host's_own_atom_eV": {"r²SCAN": 0.7, "PBEsol": 0.56, "RPBE": 0.57}, "vacancy's_formation_energy_with_no_guest_eV": {"r²SCAN": 2.41, "PBEsol": 2.62, "RPBE": 2.3}, "log10_of_the_hop's_rate_per_s": {"100 °C": {"r²SCAN": 4.8, "PBEsol": 6.4, "RPBE": 6.3, "spread": 1.6}, "400 °C": {"r²SCAN": 8.6, "PBEsol": 9.6, "RPBE": 9.5, "spread": 1.0}}, "in_r²SCAN": {"with_no_vacancy": {"distance_from_the_site_Å": 0.0, "neighbours": {"Ru": {"count": 8, "shortest_Å": 2.51, "mean_Å": 2.59}, "Ta": {"count": 4, "shortest_Å": 2.6, "mean_Å": 3.12}}, "charge_e": -0.71, "volume_Å³": 16.4, "moment_μB": 0.0}, "at_the_start": {"neighbours": {"Ru": {"count": 7, "shortest_Å": 2.52, "mean_Å": 2.62}, "Ta": {"count": 4, "shortest_Å": 2.63, "mean_Å": 3.08}}, "charge_e": -0.75, "volume_Å³": 18.0, "moment_μB": 0.0, "atoms_near": "Ru -1.01 -1.78 -1.46; Ru -1.58 -0.41 1.98; Ru 1.21 -0.56 -2.24; Ru 2.62 -0.05 0.00; Ta 1.18 2.18 -0.86; Ru 1.18 -1.02 2.12; Ru -0.63 2.07 1.51; Ru 1.38 -2.39 -0.23; Ta -1.29 1.01 -2.44; Ta -0.94 -2.98 0.94; Ru -1.26 3.05 -0.74; Ta 2.18 1.55 2.23"}, "at_the_top": {"neighbours": {"Ru": {"count": 7, "shortest_Å": 2.57, "mean_Å": 2.71}, "Ta": {"count": 3, "shortest_Å": 2.56, "mean_Å": 2.92}}, "charge_e": -0.75, "volume_Å³": 18.6, "moment_μB": 0.0, "atoms_near": "Ta -0.45 0.41 -2.49; Ru -0.87 -0.91 2.24; Ru -0.18 -2.33 -1.14; Ru -0.37 2.49 -0.69; Ru 0.56 1.88 1.75; Ta 2.06 1.64 -0.62; Ru -2.07 1.61 1.03; Ru 1.88 -0.96 -1.90; Ru 1.60 -1.51 1.85; Ta -2.64 -1.63 -1.60; Ru 3.48 -0.61 0.16; Ru -2.41 -2.56 0.69"}, "moving_most_across_the_top": "the guest", "at_the_end": {"neighbours": {"Ru": {"count": 7, "shortest_Å": 2.6, "mean_Å": 2.81}, "Ta": {"count": 4, "shortest_Å": 2.55, "mean_Å": 2.86}}, "charge_e": -0.97, "volume_Å³": 19.5, "moment_μB": 0.0}, "jump_Å": 2.27, "neighbours_left_behind": 6, "other_atoms_that_moved_over_1_Å": [], "band": [[0.0, 0.0], [0.1, 0.08], [0.1, 0.18], [0.4, 0.15], [0.7, 0.14], [0.8, 0.24], [1.1], [1.4, 0.28], [1.7, -0.43], [2.1, -0.89], [2.3, -1.04]], "moved_with_spin": false, "rise_in_the_cell's_pressure_from_start_to_top_GPa": -0.33, "estimated_change_at_a_relaxed_volume_eV": {"barrier": -0.01}}}, {"hop": 4, "cell": 3, "between_sites_of": "Ru", "barrier_eV": {"r²SCAN": 0.3, "PBEsol": 0.23, "RPBE": 0.26}, "end_over_start_eV": {"r²SCAN": -0.95, "PBEsol": -0.99, "RPBE": -0.86}, "substitution_energy_eV": {"r²SCAN": -0.46, "RPBE": -0.43}, "binding_to_the_vacancy_eV": {"r²SCAN": -0.05, "PBEsol": -0.03, "RPBE": -0.04}, "activation_over_the_host's_own_atom_eV": {"r²SCAN": -0.04, "PBEsol": -0.06, "RPBE": -0.04}, "barrier_of_the_host's_own_atom_eV": {"r²SCAN": 0.39, "PBEsol": 0.33, "RPBE": 0.33}, "vacancy's_formation_energy_with_no_guest_eV": {"r²SCAN": 1.48, "PBEsol": 1.52, "RPBE": 1.36}, "log10_of_the_hop's_rate_per_s": {"100 °C": {"r²SCAN": 8.8, "PBEsol": 9.8, "RPBE": 9.4, "spread": 1.0}, "400 °C": {"r²SCAN": 10.9, "PBEsol": 11.4, "RPBE": 11.2, "spread": 0.5}}, "in_r²SCAN": {"with_no_vacancy": {"distance_from_the_site_Å": 0.1, "neighbours": {"Ru": {"count": 6, "shortest_Å": 2.61, "mean_Å": 2.66}, "Ta": {"count": 5, "shortest_Å": 2.49, "mean_Å": 2.76}}, "charge_e": -1.14, "volume_Å³": 17.7, "moment_μB": 0.0}, "at_the_start": {"neighbours": {"Ru": {"count": 5, "shortest_Å": 2.52, "mean_Å": 2.65}, "Ta": {"count": 5, "shortest_Å": 2.52, "mean_Å": 2.77}}, "charge_e": -1.14, "volume_Å³": 18.9, "moment_μB": 0.0, "atoms_near": "Ru -1.64 -1.70 -0.86; Ta -0.57 1.29 -2.10; Ru -1.04 1.63 1.70; Ru 2.51 -0.43 0.58; Ru 0.61 -2.55 0.34; Ta 0.76 -0.14 2.55; Ta 1.33 -1.59 -1.93; Ta 1.21 2.63 0.19; Ta -2.78 0.89 -0.02; Ru 2.01 0.97 -1.88; Ru -1.54 3.19 -0.51"}, "at_the_top": {"neighbours": {"Ru": {"count": 5, "shortest_Å": 2.44, "mean_Å": 2.71}, "Ta": {"count": 5, "shortest_Å": 2.55, "mean_Å": 2.85}}, "charge_e": -1.14, "volume_Å³": 19.7, "moment_μB": 0.0, "atoms_near": "Ru -1.23 -1.37 -1.61; Ta 1.36 0.58 2.07; Ru 1.13 -2.32 -0.37; Ru -0.42 2.37 1.09; Ta -0.01 1.49 -2.23; Ta -2.33 1.43 -0.51; Ru 2.84 0.07 -0.04; Ta -2.04 0.14 2.17; Ru 0.25 -2.15 2.09; Ta 1.83 -1.04 -2.47"}, "moving_most_across_the_top": "the guest", "at_the_end": {"neighbours": {"Ru": {"count": 6, "shortest_Å": 2.52, "mean_Å": 2.78}, "Ta": {"count": 5, "shortest_Å": 2.63, "mean_Å": 2.85}}, "charge_e": -1.15, "volume_Å³": 19.6, "moment_μB": 0.0}, "jump_Å": 2.46, "neighbours_left_behind": 5, "other_atoms_that_moved_over_1_Å": [], "band": [[0.0, 0.0], [0.3, 0.18], [0.9, 0.29], [1.4, 0.15], [1.9, -0.23], [2.3, -0.8], [2.5, -0.94]], "moved_with_spin": false, "rise_in_the_cell's_pressure_from_start_to_top_GPa": -0.33, "estimated_change_at_a_relaxed_volume_eV": {"barrier": -0.02}}}], "run_times": ["r²SCAN relaxations and elastic bands in our DFT code, for a hop into a vacancy, 3 runs (99 atoms): 30 to 74 s each on one H200.", "searches for lower electronic states, and single points in r²SCAN, PBEsol and RPBE, in our DFT code, 11 runs (99 to 100 atoms): 1,865 to 8,274 s each on 16 vCPUs (AMD EPYC, Intel Xeon).", "a search for paths on the learned potential PET-MAD-S 1.6, 4 runs (99 atoms): 452 to 560 s each on 4 vCPUs (Intel Xeon).", "r²SCAN relaxations and elastic bands in our DFT code, for a hop into a vacancy, 4 runs (99 atoms): 724 to 1,189 s each on 16 vCPUs (AMD EPYC, Intel Xeon).", "searches for lower electronic states, and single points in r²SCAN, PBEsol and RPBE, in our DFT code, 4 runs (99 atoms): 150 to 188 s each on one H200.", "r²SCAN relaxations in our DFT code, of a guest on the host's site, 4 runs (100 atoms): 202 to 337 s each on 8 vCPUs (AMD EPYC).", "r²SCAN relaxations and elastic bands in our DFT code, for a hop into a vacancy (99 atoms): 37 s on one H100.", "r²SCAN relaxation of an element's crystal in our DFT code, 2 runs (1 to 2 atoms): 9 to 26 s each on 8 vCPUs (AMD EPYC).", "PBEsol relaxation of an element's crystal in our DFT code, 2 runs (1 to 2 atoms): 7 to 16 s each on 8 vCPUs (AMD EPYC, Intel Xeon).", "RPBE relaxation of an element's crystal in our DFT code, 2 runs (1 to 2 atoms): 7 to 23 s each on 8 vCPUs (AMD EPYC)."]}